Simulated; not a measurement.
{"property": "core-level binding energies and their shifts (XPS)", "surface": "hydroxylated bixbyite Y₂O₃(111), with 3.1 bridging OH per nm²", "species": "MoO2Cl2 (dichlorodioxomolybdenum), after a reaction on the surface. It is split into ClMoO2 (bonded to the surface's O and Y) and Cl (bonded to the surface's Y). Within the adsorbate 1 Mo–Cl bond opened. Within the slab 1 Y–O bond opened and 1 Y–O bond formed.", "structure_from": "r²SCAN+rVV10 in our DFT code relaxed it, after a search with a learned potential. That search was for the whole adsorbate and met this product on the way, so other products may lie lower, and the barrier to it wasn't calculated. In that functional it lies at -3.39 eV from the clean slab and the free adsorbate.", "series": ["Core levels of the products of the adsorption of compounds of Mo on hydroxylated bixbyite Y₂O₃(111), with 3.1 bridging OH per nm², changing the ligands", "Core levels of the products of the adsorption of MoO2Cl2 on hydroxylated crystalline oxides, changing the oxide", "Core levels of the products of the adsorption of MoO2Cl2 on bixbyite Y₂O₃(111), changing how the surface is ended"], "slab": "The slab was cut from the bulk crystal, with 3 trilayers, of which the lowest is held. Water was split on it, at places that were sought with the learned potential PET-MAD and ranked in r²SCAN+rVV10. Its back has the same ending, which is held too. Here its cell has 12 H, 80 O, 48 Y, Mo and 2 Cl in all, on 1.94 nm², which makes 0.52 of the added species per nm².", "definition": "A binding energy is the energy that takes one electron out of that atom's core shell, with the other electrons relaxed and the nuclei held, as in the main line of an X-ray photoelectron spectrum (XPS). It counts from the clean face's vacuum level, with the substrate's own lines held where they are on the clean face, as spectra are aligned in practice. A measured spectrum counts from the sample's Fermi level, and so lies several eV lower, so it's the distances between the lines here, the substrate's included, that compare with one. A shift is this line less the other, so that a positive one is a higher binding energy. Its initial-state part is the change in the depth of the shell's Kohn–Sham level without a hole, and its final-state part is the rest, which is negative where the hole is better screened. Satellites, multiplets and vibrations are left out.", "method": "Plane-wave PAW DFT in VASP 6.6.1, in r²SCAN, HSE06 and PBEsol, all on that one structure, with a cutoff of 450 eV, real-space projectors, Gaussian smearing of 0.05 eV, the Γ point, and the Coulomb kernel cut off across the vacuum. The PAW files are H, O, Y_sv, Mo_sv and Cl_GW. Each energy is the difference of two self-consistent total energies, with and without the hole (ΔSCF). The hole is spherical and has no spin, and the rest of the core is frozen. The runs have no spin. The electron leaves the slab. Our own classical correction turns the thin slab, with a hole in every cell, into a thick solid with one hole. It treats the hole as a charge in a layered dielectric (after Komsa and Pasquarello, Phys. Rev. Lett. 110, 095505, 2013), whose permittivity is the slab's own answer to a field in r²SCAN. With a hole the bands' fillings are held, with few or no empty bands, so VASP's warnings of too few bands and of their order are expected. The energy is minimised until a step gains under 3 meV, or for at most 16 steps (twice, if those still gain over 30), in PBEsol from the ground state's orbitals, and then in each other functional from the last one's. That aims at the state which grows out of the ground state, though where the hole pulls an empty level down, electrons can drift into it. Charges are Bader's, from critic2, and count the hole's own. They're only a rough guide to a shift, since a hole makes its atom's basin swell, and the border between two atoms of one element moves easily. So a species' gain of Bader electrons overstates what the hole draws from the slab, most of all where its atom is bonded to the surface. A bond here is a distance within about 0.4 Å of the sum of two covalent radii.", "scale": "", "known_errors": "Our lab check was on OH, water and small molecules on oxides, half of them on TiO₂. r²SCAN missed 14 measured shifts between two lines of one element in one sample by 0.30 eV on average, or 11% of their mean size (HSE06 by 0.31 eV and PBEsol by 0.29 eV), and by 1.1 at most, and had the right sign in 14 of the 14 of 0.2 eV or more. It missed 4 distances between lines of unlike elements by 0.34 eV on average, or 0.16% (HSE06 by 0.26 eV and PBEsol by 0.53 eV), and by 0.5 at most. That met our own marks. It had no case like this one, with such a species on this sort of substrate, so these values' errors may be larger. A transition metal's own line in a compound is less sure: r²SCAN missed 6 measured shifts of Ti, Cr, Fe and Co between gases by 0.45 eV on average, or 18% (HSE06 by 0.30 eV). The scale of Mo and Y is set in a metallic crystal, and carries over to other materials less well. On such scales r²SCAN's binding energies of gases were off from measurements by -0.1 to +0.1 eV for Sn, -1.2 to -0.3 eV for Ti, -1.1 to -0.3 eV for Cr, +0.3 to +0.4 eV for Fe and +0.2 to +0.9 eV for Co (at most 0.3%), and no other element was tested. A distance between such a line and another element's has that error too, and shifts between like compounds should be surer. On the molecules by which we chose the PAW files, r²SCAN's shifts differed on average from those of all-electron PySCF, whose whole core relaxes, by 0.17 eV for Mo (3%; 4 molecules; 0.04 eV in the final-state part alone), 0.09 eV for Cl (3%; 7 molecules; 0.03 eV in the final-state part alone), 0.03 eV for O (2%; 8 molecules; 0.05 eV in the final-state part alone) and 0.01 eV for Y (1%; 3 molecules; 0.03 eV in the final-state part alone). In tests on a few insulators and semiconductors, a line moved by 0.03 eV on average and 0.16 at most with the holes twice as far apart, at the same coverage (21 holes, in PBEsol); by 0.03 eV on average and 0.10 at most with a thicker slab (9 holes, in PBEsol); by 0.01 eV on average and 0.08 at most with a finer k-mesh (15 holes, in PBEsol); by 0.03 eV on average and 0.13 at most with a cutoff of 600 eV and exact projectors (9 holes, in r²SCAN). Between our thin slabs of one compound, the distance of the substrate's own lines from each other varies by up to about 0.4 eV (0.7 in SrTiO₃). No shift of a surface species from a free molecule was checked against measurements, and such a one also has the error of the face's vacuum level. The lines are for this coverage, and include the field of the species in the other cells. In three PBEsol tests outside metals, a quarter of the coverage moved a line by 0.14 to 0.37 eV, or 14 to 27% of the species' change to the vacuum level. A line also depends on its structure: bonds 0.02 Å shorter moved one molecule's Hf 4f by 0.22 eV.", "not_calculated": "The lines of 2 further sorts of atom in or beside the species.", "substrate": {"about": "Its own lines are of a hole on one atom near the clean slab's middle, which is only 4 Å under its outermost atoms, moved by their initial-state shifts to the mean of that element's atoms there.", "binding_energy_eV": {"Y 3d5/2": {"r²SCAN": 159.92, "HSE06": 160.01, "PBEsol": 159.85}, "O 1s": {"r²SCAN": 532.89, "HSE06": 532.81, "PBEsol": 533.15}}, "standard_deviation_of_those_atoms'_levels_in_r²SCAN_eV": {"Y": 0.16, "O": 0.09}, "electronic_permittivity_in_the_slab's_middle_in_r²SCAN": 3.8, "change_of_the_vacuum_level_from_the_clean_face's_in_r²SCAN_eV": 1.01}, "lines": [{"line": "Mo 3d5/2", "atom": "Mo1", "which_is": "Mo in ClMoO2, bonded to 2 O and Cl, and to 2 O of the surface", "atoms_like_it_with_itself": 1, "bond_lengths_ang": {"O": [1.69, 1.75], "Cl": [2.44], "surface O": [1.94, 2.04]}, "height_over_the_clean_face's_outermost_heavy_atom_ang": 0.7, "doubt": "Its energy was slow to settle, probably as electrons drifted into a level that the hole pulls down. So every functional's value may include some or all of that transfer, and a measured line may be split, or lie higher. The functionals differ by over 1 eV, which is far more than usual.", "binding_energy_eV": {"r²SCAN": 236.03, "HSE06": 236.86, "PBEsol": 235.57}, "shifts": [{"from": "free MoO2Cl2's Mo bonded to 2 O and 2 Cl", "eV": {"r²SCAN": -3.58, "HSE06": -3.42, "PBEsol": -3.58}, "initial-state_part_in_r²SCAN_eV": -1.88, "final-state_part_in_r²SCAN_eV": -1.7}], "in_r²SCAN": {"bader_charge_without_and_with_the_hole_e": [2.6, 2.28], "species'_gain_of_bader_electrons_with_the_hole": 0.64, "correction_for_the_hole's_images_already_included_eV": 1.79}}, {"line": "Cl 2p3/2", "atom": "Cl2", "which_is": "Cl, bonded to 2 Y of the surface", "atoms_like_it_with_itself": 1, "bond_lengths_ang": {"surface Y": [2.7, 3.0]}, "height_over_the_clean_face's_outermost_heavy_atom_ang": 0.8, "binding_energy_eV": {"r²SCAN": 201.84, "HSE06": 201.8, "PBEsol": 201.91}, "shifts": [{"from": "free MoO2Cl2's Cl bonded to Mo", "eV": {"r²SCAN": -4.71, "HSE06": -4.79, "PBEsol": -4.66}, "initial-state_part_in_r²SCAN_eV": -3.7, "final-state_part_in_r²SCAN_eV": -1.01}], "in_r²SCAN": {"bader_charge_without_and_with_the_hole_e": [-0.8, 0.0], "species'_gain_of_bader_electrons_with_the_hole": 0.18, "correction_for_the_hole's_images_already_included_eV": 1.82}}, {"line": "O 1s", "atom": "O3", "which_is": "O in ClMoO2, bonded to Mo, and to Y of the surface", "atoms_like_it_with_itself": 1, "bond_lengths_ang": {"Mo": [1.75], "surface Y": [2.5]}, "height_over_the_clean_face's_outermost_heavy_atom_ang": 1.1, "binding_energy_eV": {"r²SCAN": 534.11, "HSE06": 534.16, "PBEsol": 534.23}, "shifts": [{"from": "the substrate's own line", "eV": {"r²SCAN": 1.22, "HSE06": 1.35, "PBEsol": 1.08}, "initial-state_part_in_r²SCAN_eV": 1.44, "final-state_part_in_r²SCAN_eV": -0.22}, {"from": "free MoO2Cl2's O bonded to Mo", "eV": {"r²SCAN": -4.28, "HSE06": -4.28, "PBEsol": -4.24}, "initial-state_part_in_r²SCAN_eV": -2.82, "final-state_part_in_r²SCAN_eV": -1.46}], "in_r²SCAN": {"bader_charge_without_and_with_the_hole_e": [-0.96, -0.64], "species'_gain_of_bader_electrons_with_the_hole": 0.42, "correction_for_the_hole's_images_already_included_eV": 1.82}}, {"line": "Cl 2p3/2", "atom": "Cl4", "which_is": "Cl in ClMoO2, bonded to Mo, and to Y of the surface", "atoms_like_it_with_itself": 1, "bond_lengths_ang": {"Mo": [2.44], "surface Y": [2.91]}, "height_over_the_clean_face's_outermost_heavy_atom_ang": 1.7, "binding_energy_eV": {"r²SCAN": 202.62, "HSE06": 202.67, "PBEsol": 202.65}, "shifts": [{"from": "free MoO2Cl2's Cl bonded to Mo", "eV": {"r²SCAN": -3.92, "HSE06": -3.92, "PBEsol": -3.92}, "initial-state_part_in_r²SCAN_eV": -2.79, "final-state_part_in_r²SCAN_eV": -1.13}], "in_r²SCAN": {"bader_charge_without_and_with_the_hole_e": [-0.65, 0.04], "species'_gain_of_bader_electrons_with_the_hole": 0.27, "correction_for_the_hole's_images_already_included_eV": 1.9}}, {"line": "O 1s", "atom": "O5", "which_is": "O in ClMoO2, bonded to Mo", "atoms_like_it_with_itself": 1, "bond_lengths_ang": {"Mo": [1.69]}, "height_over_the_clean_face's_outermost_heavy_atom_ang": 1.8, "binding_energy_eV": {"r²SCAN": 534.68, "HSE06": 534.77, "PBEsol": 534.75}, "shifts": [{"from": "the substrate's own line", "eV": {"r²SCAN": 1.79, "HSE06": 1.97, "PBEsol": 1.6}, "initial-state_part_in_r²SCAN_eV": 2.02, "final-state_part_in_r²SCAN_eV": -0.23}, {"from": "free MoO2Cl2's O bonded to Mo", "eV": {"r²SCAN": -3.71, "HSE06": -3.67, "PBEsol": -3.71}, "initial-state_part_in_r²SCAN_eV": -2.25, "final-state_part_in_r²SCAN_eV": -1.46}], "in_r²SCAN": {"bader_charge_without_and_with_the_hole_e": [-0.81, -0.54], "species'_gain_of_bader_electrons_with_the_hole": 0.44, "correction_for_the_hole's_images_already_included_eV": 1.83}}, {"line": "Y 3d5/2", "atom": "Y6", "which_is": "surface Y bonded to 5 O, and to Cl of the species", "atoms_like_it_with_itself": 1, "bond_lengths_ang": {"O": [2.17, 2.19, 2.22, 2.33, 2.34], "species Cl": [2.91]}, "height_over_the_clean_face's_outermost_heavy_atom_ang": -1.2, "binding_energy_eV": {"r²SCAN": 160.07, "HSE06": 160.18, "PBEsol": 159.96}, "shifts": [{"from": "the substrate's own line", "eV": {"r²SCAN": 0.15, "HSE06": 0.16, "PBEsol": 0.1}, "initial-state_part_in_r²SCAN_eV": 0.14, "final-state_part_in_r²SCAN_eV": 0.01}], "in_r²SCAN": {"bader_charge_without_and_with_the_hole_e": [2.18, 2.49], "correction_for_the_hole's_images_already_included_eV": 1.68}}, {"line": "Y 3d5/2", "atom": "Y7", "which_is": "surface Y bonded to 5 O, and to Cl of the species", "atoms_like_it_with_itself": 1, "bond_lengths_ang": {"O": [2.17, 2.21, 2.26, 2.27, 2.61], "species Cl": [2.7]}, "height_over_the_clean_face's_outermost_heavy_atom_ang": -1.5, "binding_energy_eV": {"r²SCAN": 160.41, "HSE06": 160.52, "PBEsol": 160.28}, "shifts": [{"from": "the substrate's own line", "eV": {"r²SCAN": 0.49, "HSE06": 0.5, "PBEsol": 0.43}, "initial-state_part_in_r²SCAN_eV": 0.52, "final-state_part_in_r²SCAN_eV": -0.03}], "in_r²SCAN": {"bader_charge_without_and_with_the_hole_e": [2.18, 2.48], "correction_for_the_hole's_images_already_included_eV": 1.66}}, {"line": "O 1s", "atom": "O8", "which_is": "surface O bonded to 3 Y, and to Mo of the species", "atoms_like_it_with_itself": 1, "bond_lengths_ang": {"Y": [2.31, 2.34, 2.67], "species Mo": [2.04]}, "height_over_the_clean_face's_outermost_heavy_atom_ang": -0.5, "binding_energy_eV": {"r²SCAN": 533.67, "HSE06": 533.68, "PBEsol": 533.83}, "shifts": [{"from": "the substrate's own line", "eV": {"r²SCAN": 0.78, "HSE06": 0.87, "PBEsol": 0.68}, "initial-state_part_in_r²SCAN_eV": 0.84, "final-state_part_in_r²SCAN_eV": -0.06}], "in_r²SCAN": {"bader_charge_without_and_with_the_hole_e": [-1.35, -0.84], "correction_for_the_hole's_images_already_included_eV": 1.75}}, {"line": "O 1s", "atom": "O9", "which_is": "surface O bonded to 3 Y, and to Mo of the species", "atoms_like_it_with_itself": 1, "bond_lengths_ang": {"Y": [2.24, 2.37, 2.61], "species Mo": [1.94]}, "height_over_the_clean_face's_outermost_heavy_atom_ang": -0.8, "binding_energy_eV": {"r²SCAN": 534.12, "HSE06": 534.1, "PBEsol": 534.27}, "shifts": [{"from": "the substrate's own line", "eV": {"r²SCAN": 1.23, "HSE06": 1.29, "PBEsol": 1.12}, "initial-state_part_in_r²SCAN_eV": 1.22, "final-state_part_in_r²SCAN_eV": 0.01}], "in_r²SCAN": {"bader_charge_without_and_with_the_hole_e": [-1.27, -0.8], "correction_for_the_hole's_images_already_included_eV": 1.75}}, {"line": "Y 3d5/2", "atom": "Y10", "which_is": "surface Y bonded to 6 O, and to O of the species", "atoms_like_it_with_itself": 1, "bond_lengths_ang": {"O": [2.2, 2.28, 2.29, 2.33, 2.37, 2.44], "species O": [2.5]}, "height_over_the_clean_face's_outermost_heavy_atom_ang": -1.2, "binding_energy_eV": {"r²SCAN": 160.33, "HSE06": 160.44, "PBEsol": 160.21}, "shifts": [{"from": "the substrate's own line", "eV": {"r²SCAN": 0.41, "HSE06": 0.42, "PBEsol": 0.36}, "initial-state_part_in_r²SCAN_eV": 0.39, "final-state_part_in_r²SCAN_eV": 0.02}], "in_r²SCAN": {"bader_charge_without_and_with_the_hole_e": [2.22, 2.54], "correction_for_the_hole's_images_already_included_eV": 1.67}}, {"line": "Y 3d5/2", "atom": "Y11", "which_is": "surface Y bonded to 6 O, and to Cl of the species", "atoms_like_it_with_itself": 1, "bond_lengths_ang": {"O": [2.14, 2.2, 2.33, 2.4, 2.49, 2.57], "species Cl": [3.0]}, "height_over_the_clean_face's_outermost_heavy_atom_ang": -0.9, "binding_energy_eV": {"r²SCAN": 160.48, "HSE06": 160.58, "PBEsol": 160.35}, "shifts": [{"from": "the substrate's own line", "eV": {"r²SCAN": 0.56, "HSE06": 0.56, "PBEsol": 0.5}, "initial-state_part_in_r²SCAN_eV": 0.5, "final-state_part_in_r²SCAN_eV": 0.06}], "in_r²SCAN": {"bader_charge_without_and_with_the_hole_e": [2.23, 2.54], "correction_for_the_hole's_images_already_included_eV": 1.68}}], "agreement_of_the_functionals": {"shifts_whose_sign_they_agree_on": 13, "shifts_whose_sign_they_disagree_on": 0, "their_mean_span": "0.13 eV, or 6% of the shifts' mean size"}, "clean_face's_top_atoms'_binding_energies_in_r²SCAN_eV": ["O bonded to H and 3 Y, 0.0 Å deep: 535.30", "O bonded to H and 3 Y, 0.1 Å deep: 535.96", "Y bonded to 6 O, 1.6 Å deep: 160.32", "O bonded to 3 Y, 0.6 Å deep: 532.53", "Y bonded to 5 O, 1.2 Å deep: 160.03", "O bonded to 4 Y, 1.8 Å deep: 532.79"], "structure": {"about": "In Å, with z along the outward normal. The atoms with lines are numbered, and the rest of the species and the slab's nearest atoms follow.", "cell_ang": [[14.966, 0.0, 0.0], [-7.483, 12.961, 0.0], [0.0, 0.0, 22.0]], "atoms": ["Mo1 0.00 0.00 0.00", "Cl2 -1.19 -3.90 0.07", "O3 1.64 -0.47 0.40", "Cl4 0.17 2.23 0.97", "O5 -1.06 -0.73 1.09", "Y6 0.14 2.75 -1.89", "Y7 0.16 -3.72 -2.26", "O8 -1.28 1.00 -1.24", "O9 0.07 -1.21 -1.51", "Y10 2.36 -0.81 -1.97", "Y11 -3.63 -4.07 -1.67", "O -3.30 -5.76 -2.94", "O 0.18 -5.87 -2.51", "O 0.36 4.89 -1.57", "O 0.39 2.52 -4.05", "O 4.18 0.05 -2.86", "O -5.63 -4.97 -1.43", "O 2.24 -3.02 -2.52", "O 1.90 1.41 -1.65", "Y -1.96 -0.89 -2.38", "O -1.92 -3.06 -2.88", "O 0.35 -3.82 -4.52", "O 1.80 -0.70 -4.24", "O -1.90 3.47 -2.76", "O -3.20 -6.10 -0.47", "O 4.23 -1.84 -0.78", "O -3.64 -1.70 -0.88", "O -5.25 -2.66 -3.09", "H -3.26 -1.61 0.00", "Y -3.48 2.39 -1.83", "H 3.98 -1.84 0.15", "H -3.04 -6.05 0.47", "O -3.70 0.41 -3.04", "O -1.39 -0.75 -4.47", "Y -5.13 -7.05 -1.82"]}, "run_times": ["the ground state of a slab in VASP, in PBEsol and then r²SCAN and then HSE06, with its answer to a field (143 atoms): 5,546 s on 16 vCPUs (AMD EPYC).", "a core hole of a slab in VASP, in PBEsol and then r²SCAN and then HSE06, 11 runs (143 atoms): 2,906 to 4,988 s each on 16 vCPUs (AMD EPYC, Intel Xeon)."]}